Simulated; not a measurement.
{"formula": "Pt2Cu3", "space_group": "C2/m", "property": "optical response and colour of a metal", "method": {"name": "r²SCAN", "program": "dft", "known_error": "In our tests on 21 metals, its reflectance near 633 nm missed the measured one by 4 percentage points in the median, but by 19 to 28 in copper, TiN and AuAl₂, and in an earlier test by 38 in VN."}, "notes": ["The spectrum is that of independent particles, without local fields or spin–orbit coupling. The free electrons' damping isn't calculated, but taken as 0.1 eV. The transitions between bands are smeared by 0.1 eV, and their lifetimes, which would smooth peaks and dips, are left out.", "A reflectance is a flat surface's at normal incidence, and the colour is that of its mirror reflection in daylight. They and ε are means over polarisations. The film is free-standing and has that mean ε, and the sunlight is AM1.5G. The sphere is far smaller than the wavelength, and a value for a range is a mean over photon energy.", "r²SCAN puts the filled d bands of Cu too high, so any transitions from them begin too low, in a true metal by some tenths of an eV.", "The lowest plasmon is taken as the first energy at which ε₁ rises through zero with an ε₂ under 2, or under 5 if that zero is sharp."], "structure": {"cell": {"a": 8.269, "b": 3.785, "c": 5.864, "beta": 134.13}, "sites": [["Pt", "4i", 0.4077, 0, 0.2019], ["Cu", "2a", 0, 0, 0], ["Cu", "4i", 0.1982, 0, 0.5971]], "relaxed_in": "r²SCAN", "starting_structure": "a calculated one from the Alexandria database"}, "values": {"unscreened_plasma_energy_of_free_electrons_eV": 5.09, "least_unscreened_plasma_energy_over_polarisations_eV": 4.37, "polarisation_of_plasmon_and_onset": "in the direction in which the crystal conducts best", "lowest_plasmon_eV": null, "interband_onset_eV": null, "reflectance_percent": {"450 nm": 58, "550 nm": 62, "633 nm": 65, "650 nm": 66}, "permittivity_at_633_nm": {"ε1": -9.9, "ε2": 22}, "interband_ε2": {"0.5 eV": 64, "0.75 eV": 48, "1 eV": 37, "1.25 eV": 33, "1.5 eV": 35, "2 eV": 21, "3 eV": 12, "5 eV": 5.2}, "plasmonic_quality_−ε1/ε2_at_633_nm": 0.45, "colour_CIELAB": {"L*": 83, "a*": 1, "b*": 4, "C*": 4}, "sunlight_absorbed_by_an_opaque_piece_percent": 34, "daylight_through_a_10_nm_film_percent": 22, "width_of_hyperbolic_range_eV": 0.0, "absorption_of_a_small_sphere_in_water_um2_per_um3": {"400 to 700 nm": 16, "700 to 1350 nm": 4.0}, "mean_interband_ε2_from_800_to_2500_nm": 41}, "ground_state": {"method": "r²SCAN", "program": "dft", "energy_above_hull_meV_per_atom": 37, "magnetic_order": "none"}, "notes_on_the_results": {"notes": ["The free electrons' plasma energy is 5.09 eV (5.8 at 3° from a, 5.0 along b and 4.4 nearly perpendicular to the ab plane). The plasmon is given for light polarised in the direction in which the crystal conducts best. That polarisation's ε₁ first rises through zero at 5.41 eV, but with an ε₂ of 5.1 that is too damped to count as a plasmon. That polarisation has no plasmon up to 24 eV.", "For light polarised in the direction in which the crystal conducts best, the ε₂ of the transitions between bands is already over 1 at 0.3 eV, the lowest energy that is looked at, so no onset is given.", "At 633 nm, depending on the polarisation, the reflectance runs from 64 to 66%, a contrast of 2 points.", "Between 0.5 and 5 eV, a small sphere of it in water absorbs with its most prominent peak at 4.95 eV, where its cross-section for each volume is 81 μm² per μm³ and ε is −1.1 + 4.9i for the polarisation that absorbs most. The sphere's plasmon needs ε₁ near −3.5 and a small ε₂.", "From 1.09 eV to 1.50 eV, ε₁ is negative for one polarisation and positive for another, and that is the widest of several such stretches. But to count as hyperbolic it has to be larger in size than ε₂ in both, and no such range is 0.05 eV wide. Within that stretch it comes nearest at 1.32 eV, where ε is −15 + 30i along a and 9.7 + 37i perpendicular to the ab plane."]}, "run_times": {"this_property": ["r²SCAN single point with independent-particle optics (5 atoms, 900 k-points, 450-point k-mesh for the optics, 80 bands, k·p interpolation between the k-points): 1.8 min on 4 vCPUs (Intel Xeon)."]}}